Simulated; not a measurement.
{"material": "amorphous Sb₂₄Ge₂₁Si₈Se₄₇", "family": "chalcogenide glasses", "design": {"Ge": 21, "As": 0, "Sb": 24, "Si": 8, "Ga": 0, "chalcogens": {"Se": 100}}, "nominal_atomic_percent": {"Sb": 24, "Ge": 21, "Si": 8, "Se": 47.0}, "method": "A learned potential (a NEP fitted to r²SCAN-D3) cooled 16 melts of about 400 atoms from 1400 K at 0.5 K/ps in LAMMPS. The melts were cooled under 0.1 GPa, which was then released. The densities and neighbours are the potential's, at 300 K, over the 16 that stayed amorphous. The mean coordination counts an atom's neighbours, which lie within 1.18 times the sum of the covalent radii. The neighbours are counted in the same way. The rest are means over small cells, which the potential quenched faster. r²SCAN-D3 in the DFT code relaxed the atoms without spin, in a cell whose volume the potential had set, and HSE06 was run on the result. A gap lies between a cell's highest filled and lowest empty levels at Γ. The gap without tail states leaves about four orbitals per hundred atoms out of each band. The formation energy is from the elements' crystals, with no correction. The quench is many orders of magnitude faster than any real melt's, and the glass has no hydrogen or pores, so a deposited film may be denser or lighter. This composition may crystallise or unmix when it is really melted. In tests r²SCAN-D3 lowered the potential's resting cells by 20 to 75 meV/atom, so the potential's structures are approximate.", "check_against_measurements": {"summary": "This method's density was compared with 44 bulk chalcogenide glasses. It was 5% low on average and 12% low at worst, and a change between any two was off by 4.4% (root mean square). Between like glasses of one series it did no better than keeping the volume of an atom constant. The error follows the composition, for a reason that is unchecked. Ge–As–Se glasses with at most 25% Ge and at least 60% Se were 6 to 10% too light and GeS₂ 12%, while selenides with 33 to 40% Ge were within 2%, glasses with Ga within about 3%, and tellurides 0 to 5% too light. The number density is the same quantity over the known mean mass, so it has the same errors. No deposited film was compared, and nor was any gap, formation energy or coordination number.", "properties": {"density": {"bar": "met", "least_change_taken_as_resolved": "13%"}, "number density": {"bar": "met", "least_change_taken_as_resolved": "13%"}}}, "density_g_per_cm3": {"mean": 4.666, "standard_error": 0.012}, "atoms_per_nm3": {"mean": 33.514, "standard_error": 0.083}, "mean_coordination": {"mean": 2.919, "standard_error": 0.006}, "formation_energy_ev_per_atom": {"mean": -0.142, "standard_error": 0.005}, "r2scan_gap_ev": {"mean": 0.599, "standard_error": 0.112}, "r2scan_gap_without_tail_states_ev": {"mean": 1.351, "standard_error": 0.038}, "hse06_gap_ev": {"mean": 0.83, "standard_error": 0.133}, "hse06_gap_without_tail_states_ev": {"mean": 1.695, "standard_error": 0.043}, "each_glass_density_g_per_cm3": [4.627, 4.679, 4.661, 4.722, 4.693, 4.648, 4.585, 4.716, 4.695, 4.685, 4.666, 4.669, 4.616, 4.743, 4.581, 4.668], "neighbours": {"Ge": {"Ge": {"number": 0.747, "distance_angstrom": 2.522}, "Sb": {"number": 0.781, "distance_angstrom": 2.735}, "Si": {"number": 0.022, "distance_angstrom": 2.441}, "Se": {"number": 2.181, "distance_angstrom": 2.473}}, "Sb": {"Ge": {"number": 0.684, "distance_angstrom": 2.735}, "Sb": {"number": 1.507, "distance_angstrom": 2.95}, "Si": {"number": 0.013, "distance_angstrom": 2.639}, "Se": {"number": 1.078, "distance_angstrom": 2.694}}, "Si": {"Ge": {"number": 0.059, "distance_angstrom": 2.441}, "Sb": {"number": 0.039, "distance_angstrom": 2.639}, "Si": {"number": 0.012, "distance_angstrom": 2.307}, "Se": {"number": 3.891, "distance_angstrom": 2.294}}, "Se": {"Ge": {"number": 0.974, "distance_angstrom": 2.473}, "Sb": {"number": 0.551, "distance_angstrom": 2.694}, "Si": {"number": 0.662, "distance_angstrom": 2.294}}}, "small_cells": {"asked": 6, "relaxed": 6, "with_hse06": 6, "whose_relaxation_ended_early": 0, "with_crystalline_order": 0}, "run_times": ["a learned potential's quench at 0.5 K/ps in LAMMPS, 4 melts to a run, 4 runs (400 atoms): 4,452 to 5,730 s each on 4 vCPUs (AMD EPYC, Intel Xeon).", "a learned potential's quench of 6 small cells in LAMMPS (81 atoms): 245 s on 4 vCPUs (AMD EPYC).", "r²SCAN-D3 relaxation, 6 runs (78 to 83 atoms): 204 to 370 s each on 16 vCPUs (AMD EPYC, Intel Xeon).", "r²SCAN-D3 single point, 6 runs (78 to 83 atoms): 9 to 61 s each on 16 vCPUs (AMD EPYC, Intel Xeon).", "HSE06 single point, 6 runs (78 to 83 atoms): 27 to 50 s each on 16 vCPUs (AMD EPYC, Intel Xeon)."]}